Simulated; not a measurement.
{"formula": "Sr2Au2SbP", "space_group": "P-6m2", "property": "Mössbauer parameters", "of": {"nucleus": "121Sb"}, "method": {"name": "r²SCAN+rVV10", "program": "dft", "known_error": "In our tests its isomer shifts missed 16 measured ones by 0.5 mm/s on average, and its quadrupole couplings missed 83 measured ones of various elements, three of them Sb's, by 10% in the median."}, "notes": ["The parameters are for atoms at rest. Velocities are for the γ ray of 37.13 keV. The coupling is eQVzz, for the ground level's tabulated quadrupole moment Q of −543 mb (Stone, IAEA, INDC(NDS)-0833, 2021).", "The isomer shift is against InSb, from the density at the nucleus by a straight line that is fitted to the measured shifts of 16 sites. In our tests that line put InSb itself at +0.47 mm/s, and not at zero. How well it ranks similar crystals hasn't been tested.", "Spin–orbit coupling is left out, which can move the gradients at and beside Au and Sb. In our tests it moved some heavy elements' by next to nothing, and Bi's in Bi₂Se₃ by over half."], "structure": {"cell": {"a": 4.538, "c": 8.534}, "sites": [["Sr", "2g", 0, 0, 0.2364], ["Au", "1c", "1/3", "2/3", 0], ["Au", "1f", "2/3", "1/3", 0.5], ["Sb", "1d", "1/3", "2/3", 0.5], ["P", "1e", "2/3", "1/3", 0]], "relaxed_in": "r²SCAN+rVV10", "starting_structure": "a calculated one from the Open Quantum Materials Database"}, "values": {"sites": {"Sb": {"isomer_shift_mm_per_s": 1.75, "quadrupole_coupling_mm_per_s": 6.27, "Vzz_1e21_V_per_m2": -14.3, "asymmetry": 0, "Vzz_axis": "along c"}}}, "ground_state": {"method": "r²SCAN+rVV10", "program": "dft", "energy_above_hull_meV_per_atom": 48, "magnetic_order": "none"}, "notes_on_the_results": {"notes": ["By Löwdin's projections, Sb's valence shell holds 1.50 s and 3.96 p electrons, of which the p orbital along the axis of Vzz holds 1.44 electrons, and the two across it 1.26 each on average. These counts move charge from anions to cations, so they compare only between sites with like neighbours, and to about 0.03 electron. In our tests an imbalance of under 0.2 electron followed the gradient poorly. In a few test crystals an s electron was worth about −19 mm/s of shift, and a p electron +1."]}, "run_times": {"this_property": ["r²SCAN+rVV10 single point with electric field gradients (6 atoms, 3,240 k-points): 13 s on 16 vCPUs (AMD EPYC).", "r²SCAN+rVV10 single point with electric field gradients (6 atoms, 1,568 k-points): 29 s on 4 vCPUs (AMD EPYC).", "r²SCAN+rVV10 single point (6 atoms, 726 k-points): 24 s on 4 vCPUs (AMD EPYC).", "Together these used 7.0 vCPU-minutes."]}}